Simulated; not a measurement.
{"reaction": "ZnMe(NHEt) → ZnMe(NH2) + C2H4", "what": "Loss of an alkene from NHEt in (ethylamido)(methyl)zinc, in the gas", "ligands": {"Me": "methyl", "NHEt": "ethylamido", "NH2": "amido"}, "about": "Each species is calculated as one uncharged molecule in vacuum, in its lowest form found, whatever its form in a real solid, liquid or vapour. Molecules are chosen to fill series, and some have never been made.", "series": ["Loss of an alkene from X in ZnMeX, in the gas"], "method": {"program": "The DFT code, in Gaussian basis sets, with all electrons and scalar relativity (X2C).", "structures": "Shapes, conformers and spins were searched with the learned potential OrbMol-v2. The lowest few of each spin were then relaxed in PBE0-D3(BJ), which also gave the harmonic vibrations. That used x2c-TZVPPall on C and H, and the energies' basis on other atoms.", "energies": "Single points on those structures, each with a search for lower electronic states, in x2c-TZVPPall (quadruple zeta from K on) with added diffuse functions, and with no counterpoise correction. Open shells are unrestricted, and so is a singlet where that lowers it. Each species has the spin that is lowest in ωB97M-V, which is the main method. ωB97M(2) is a double hybrid.", "CCSD(T)": "On restricted Hartree–Fock orbitals, in x2c-TZVPPall, plus MP2's change on going to x2c-QZVPPall with added diffuse functions. Hf to Hg instead have cc-pwCVTZ-PP and cc-pwCVQZ-PP, with core potentials. The valence is correlated, with any shells just under it, and the rest is frozen. It isn't extrapolated to a complete basis.", "thermal_terms": "An ideal gas at 1 bar, of rigid rotors with PBE0-D3(BJ)'s unscaled harmonic vibrations. The entropy of modes under about 100 cm⁻¹ is damped by Grimme's formula. Only one conformer counts, so entropies and free energies of floppy molecules are rough. All the methods share these terms, and the spin–orbit shift.", "charges_and_bond_orders": "Intrinsic charges and spin populations come from the DFT code's own form of intrinsic atomic orbitals, and bond orders are Wiberg–Mayer indices in similar orbitals.", "spin_orbit_coupling": "Only degenerate radicals' first-order lowering is counted, from their PBE0 orbitals, or for a free atom from the DFT code's built-in PBE atom."}, "check_against_measurements": "This kind of step is unchecked, as the check had no such case. On 16 measured enthalpies of reductive elimination (of H2, CH4, SiH4 or a halogen, mostly from groups 13 and 14), ωB97M-V is off by a mean of 11 kJ/mol (3.7%), and passes the marks that were set beforehand.", "check_of_the_search": "Of 139 random reactions that were searched again, with 2.5 times the effort and other random starts, 0 of 263 species and 2 of 32 saddles came out over 4 kJ/mol lower. The largest fall in a barrier was 41 kJ/mol (13%). The reaction enthalpies moved by a mean of 0.1 kJ/mol (0.04%). That leaves out 1 whose repeat hadn't ended.", "products_less_reactants": {"enthalpy_at_298_K_kJ_per_mol": {"ωB97M-V": 59.7, "PBE0-D3(BJ)": 74.4, "r²SCAN-D4": 66.3, "ωB97M(2)": 62.9, "CCSD(T)": 59.2}, "agreement": "The 5 values agree on its sign. They span 15 kJ/mol, or 26% of ωB97M-V's.", "its_parts_kJ_per_mol": {"ωB97M-V electronic energy": 71.9, "spin–orbit shift": 0.0, "PBE0-D3(BJ) zero-point energy": -15.9, "heating to 298 K": 3.7}, "PBE0-D3(BJ)_entropy_at_298_K_J_per_mol_K": 151, "ωB97M-V_Gibbs_energy_at_1_bar_kJ_per_mol": {"298 K": 15, "500 K": -18, "700 K": -50}, "D3(BJ)_dispersion's_part_of_PBE0's_value_kJ_per_mol": 8.3}, "barrier": {"path": "One step, in the reactant's spin, in which a hydrogen moves from the alkyl group's second carbon to the ligand's donor atom, whose bond to that group breaks. No other mechanism was searched, and one may be faster.", "search": "It's the lowest found in 24 tries with the learned potential OrbMol-v2, refined in PBE0-D3(BJ). It was followed downhill to both sides in PBE0-D3(BJ) too.", "check_against_measurements": "This kind of step is unchecked, as the check had no such case. A check on 9 measured activation energies (of β-hydride elimination from alkyls of B, Al and Ga, and of the decay of SiH4, Si2H6 and GeH4) missed its marks, as only 5 gave a saddle in PBE0. With ωB97M-V added for such saddles, 9 of the same cases give one, and ωB97M-V is off by a mean of 10 kJ/mol (6.3%), and most on Si2H6, whose saddle lies under its products. Its changes between like molecules are 83% off, and too few are clear for a verdict.", "from_the_separate_reactants_to_the_saddle_without_tunnelling": {"enthalpy_at_298_K_kJ_per_mol": {"ωB97M-V": 264.6, "PBE0-D3(BJ)": 252.0, "r²SCAN-D4": 249.1, "ωB97M(2)": 267.2, "CCSD(T)": 263.7}, "agreement": "The 5 values agree on its sign. They span 18 kJ/mol, or 7% of ωB97M-V's.", "its_parts_kJ_per_mol": {"ωB97M-V electronic energy": 281.5, "spin–orbit shift": 0.0, "PBE0-D3(BJ) zero-point energy": -16.1, "heating to 298 K": -0.8}, "PBE0-D3(BJ)_entropy_at_298_K_J_per_mol_K": -1, "ωB97M-V_Gibbs_energy_at_1_bar_kJ_per_mol": {"298 K": 265, "500 K": 265, "700 K": 265}, "D3(BJ)_dispersion's_part_of_PBE0's_value_kJ_per_mol": 0.1}, "saddle_in_PBE0-D3(BJ)": {"imaginary_wavenumber_cm⁻¹": 1157, "breaking": [{"bond": "C–H", "length_Å": 1.698, "order": 0.31}, {"bond": "N–C", "length_Å": 1.556, "order": 0.88}], "forming": [{"bond": "N–H", "length_Å": 1.156, "order": 0.56}], "moving_hydrogen's_intrinsic_charge_e": 0.27, "centre's_intrinsic_charge_e": 1.2, "atoms_Å": "Zn 0.000 0.000 0.000; C 0.739 0.766 1.591; H -0.054 1.171 2.222; H 1.284 0.014 2.164; H 1.428 1.575 1.341; C -1.885 0.403 -3.413; C -2.136 -0.149 -2.059; N -0.694 -0.575 -1.656; H -2.267 -0.193 -4.239; H -0.436 -0.072 -2.664; H -2.099 1.461 -3.541; H -2.772 -1.035 -1.990; H -2.485 0.579 -1.320; H -0.597 -1.578 -1.812"}}, "rates": {"method": "Transition-state theory for this one path, with no tunnelling or recrossing. It's capped where the step or its reverse would outrun the collisions of hard spheres 5 Å across. It's the forward rate alone, in the high-pressure limit, so a small molecule at a reactor's pressure can be far slower, and a surface far faster. The rates aren't checked against measurements, and an error of 10 kJ/mol changes one 8-fold at 300 °C. The methods share their entropies, whose error can be tenfold too, and isn't in the spread.", "200 °C": {"log10_of_the_rate_per_s": {"ωB97M-V": -16.3, "PBE0-D3(BJ)": -14.9, "r²SCAN-D4": -14.6, "ωB97M(2)": -16.6, "CCSD(T)": -16.2}, "spread_across_methods_in_powers_of_ten": 2.0, "in_ωB97M-V": {"set_by": "the saddle", "ΔH_kJ_per_mol": 265, "log10_of_the_prefactor_of_exp(−ΔH/RT)_per_s": 12.9}}, "300 °C": {"log10_of_the_rate_per_s": {"ωB97M-V": -11.1, "PBE0-D3(BJ)": -9.9, "r²SCAN-D4": -9.7, "ωB97M(2)": -11.3, "CCSD(T)": -11.0}, "spread_across_methods_in_powers_of_ten": 1.7, "in_ωB97M-V": {"set_by": "the saddle", "ΔH_kJ_per_mol": 265, "log10_of_the_prefactor_of_exp(−ΔH/RT)_per_s": 13.0}}, "400 °C": {"log10_of_the_rate_per_s": {"ωB97M-V": -7.4, "PBE0-D3(BJ)": -6.4, "r²SCAN-D4": -6.2, "ωB97M(2)": -7.6, "CCSD(T)": -7.4}, "spread_across_methods_in_powers_of_ten": 1.4, "in_ωB97M-V": {"set_by": "the saddle", "ΔH_kJ_per_mol": 265, "log10_of_the_prefactor_of_exp(−ΔH/RT)_per_s": 13.1}}}, "species": [{"species": "ZnMe(NHEt)", "name": "(ethylamido)(methyl)zinc", "formula": "C3H9NZn", "spin": "singlet", "starts_relaxed": {"by the learned potential": 32, "by DFT, until clearly higher": 2}, "in_PBE0-D3(BJ)": {"bonds_to_the_centre": [{"ligand": "Me", "count": 1, "distances_Å": {"Zn–C": 1.911}, "bond_order": 0.63, "relaxed_force_constant_N_per_m": 242, "ligand's_intrinsic_charge_e": -0.55}, {"ligand": "NHEt", "count": 1, "distances_Å": {"Zn–N": 1.805}, "bond_order": 0.5, "relaxed_force_constant_N_per_m": 343, "ligand's_intrinsic_charge_e": -0.71}], "angles_degrees": {"C–Zn–N": [179]}, "centre's_charge_e": {"intrinsic": 1.25, "Bader": 0.93}, "dipole_moment_D": 0.2, "highest_filled_level_eV": -5.9, "orbital_gap_eV": 5.57, "zero_point_energy_kJ_per_mol": 307.4, "entropy_at_298_K_J_per_mol_K": 380, "strongest_harmonic_infrared_bands_[cm⁻¹,km/mol]": [[708, 58], [1169, 52], [1311, 90], [2970, 118], [3124, 46]], "atoms_Å": "Zn 0.000 0.000 0.000; C 1.228 0.985 1.083; H 0.716 1.494 1.901; H 1.985 0.327 1.514; H 1.744 1.740 0.486; C -1.160 0.774 -2.731; C -1.698 -0.570 -2.289; N -1.156 -0.952 -1.008; H -1.565 1.070 -3.700; H -0.069 0.745 -2.821; H -1.424 1.553 -2.008; H -1.453 -1.313 -3.063; H -2.795 -0.512 -2.258; H -1.496 -1.845 -0.690"}}, {"species": "ZnMe(NH2)", "name": "amido(methyl)zinc", "formula": "CH5NZn", "spin": "singlet", "starts_relaxed": {"by the learned potential": 24, "by DFT, until clearly higher": 3}, "in_PBE0-D3(BJ)": {"bonds_to_the_centre": [{"ligand": "Me", "count": 1, "distances_Å": {"Zn–C": 1.911}, "bond_order": 0.63, "relaxed_force_constant_N_per_m": 242, "ligand's_intrinsic_charge_e": -0.55}, {"ligand": "NH2", "count": 1, "distances_Å": {"Zn–N": 1.81}, "bond_order": 0.51, "relaxed_force_constant_N_per_m": 293, "ligand's_intrinsic_charge_e": -0.7}], "angles_degrees": {"C–Zn–N": [176]}, "centre's_charge_e": {"intrinsic": 1.25, "Bader": 0.93}, "dipole_moment_D": 0.81, "highest_filled_level_eV": -6.68, "orbital_gap_eV": 6.19, "zero_point_energy_kJ_per_mol": 157.3, "entropy_at_298_K_J_per_mol_K": 312, "strongest_harmonic_infrared_bands_[cm⁻¹,km/mol]": [[358, 133], [697, 71], [710, 29], [748, 48], [3132, 19]], "atoms_Å": "Zn 0.000 0.000 0.000; C -1.491 -1.169 0.247; H -1.197 -2.053 0.816; H -1.893 -1.505 -0.711; H -2.294 -0.671 0.795; N 1.392 1.151 -0.122; H 2.333 0.786 -0.125; H 1.346 1.907 -0.789"}}, {"species": "C2H4", "name": "ethylene", "formula": "C2H4", "smiles": "C=C", "spin": "singlet"}], "run_times": ["search over shapes, conformers and spins, with the learned potential OrbMol-v2, 3 runs (6 to 14 atoms): 14 to 72 s each on 4 vCPUs (AMD EPYC).", "PBE0-D3(BJ) relaxations and vibrations, in the DFT code, 3 runs (6 to 14 atoms): 10 to 191 s each on 4 vCPUs (AMD EPYC).", "single points in four functionals, with PBE0's charges and bond orders, in the DFT code, 4 runs (6 to 14 atoms): 17 to 143 s each on 4 vCPUs (AMD EPYC).", "CCSD(T) in a triple-zeta basis, and MP2 in a quadruple-zeta one, in the DFT code, 2 runs (14 atoms): 78 to 92 s each on 16 vCPUs (AMD EPYC).", "CCSD(T) in a triple-zeta basis, and MP2 in a quadruple-zeta one, in the DFT code (8 atoms): 17 s on 8 vCPUs (AMD EPYC).", "CCSD(T) in a triple-zeta basis, and MP2 in a quadruple-zeta one, in the DFT code (6 atoms): 5 s on 4 vCPUs (AMD EPYC).", "search for the saddle point, with the learned potential OrbMol-v2 (14 atoms): 160 s on 4 vCPUs (AMD EPYC).", "PBE0-D3(BJ) saddle search and vibrations, in the DFT code (14 atoms): 439 s on 4 vCPUs (AMD EPYC)."]}